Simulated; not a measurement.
{"formula": "Pb2MgO5", "space_group": "Cmcm", "property": "spin–orbit splittings at the band edges", "method": {"name": "r²SCAN with spin–orbit coupling", "program": "dft", "known_error": "In our tests on 11 semiconductors with no atom heavier than tellurium, r²SCAN's split-off energies were typically 5% under the measured ones (in Carrier and Wei, arXiv:cond-mat/0403409), while its gaps are usually too narrow, and its spin splittings have had only one test against measurement (Sakano et al., arXiv:1205.3005)."}, "notes": ["The bands, and so the gap, were made self-consistent with spin–orbit coupling, with no atom moved.", "The crystal has an inversion, which with time reversal keeps every level twofold, so no band's spins are split.", "Coordinates of k are in the reciprocal axes of the conventional cell."], "values": {"r²SCAN_gap_without_the_coupling_eV": 0.73, "r²SCAN_gap_with_the_coupling_eV": 0.74, "valence_top_at": "near k = (0.56, 0.02, 0)", "conduction_bottom_at": "Γ", "valence_spin_splitting_meV": 0, "valence_spin_splitting_coefficient_α_eV_Å": 0, "conduction_spin_splitting_meV": 0, "conduction_spin_splitting_coefficient_α_eV_Å": 0}, "structure": {"cell": {"a": 4.118, "b": 10.811, "c": 10.458}, "sites": [["Pb", "8f", 0, 0.1353, 0.0693], ["Mg", "4c", 0, 0.8115, 0.25], ["O", "4c", 0, 0.2379, 0.25], ["O", "8f", 0, 0.054, 0.6178], ["O", "8f", 0, 0.3005, 0.575]], "relaxed_in": "r²SCAN", "starting_structure": "a calculated one, made by putting other elements into a structure from the Materials Project or the Crystallography Open Database and relaxing it with the learned potential PET-OMat"}, "ground_state": {"method": "r²SCAN", "program": "dft", "energy_above_hull_meV_per_atom": 48, "magnetic_order": "none"}, "notes_on_the_results": {"notes": ["Without the coupling, neither edge is a threefold level that lies clear of the other bands, so no split-off energy is given.", "The remaining notes are on the crystal's structure and ground state.", "At its size, the gap in r²SCAN is typically 20 to 40% too narrow, by our tests, and can be under half the real one."]}, "run_times": {"this_property": ["r²SCAN+SOC single point with band energies (16 atoms, 80 k-points, with a search for the band edges over many further k-points): 18 s on 16 vCPUs (Intel Xeon)."]}}